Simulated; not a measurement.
{"formula": "CdP4O11", "space_group": "P-1", "property": "spin–orbit splittings at the band edges", "method": {"name": "r²SCAN with spin–orbit coupling", "program": "dft", "known_error": "In our tests on 11 semiconductors with no atom heavier than tellurium, r²SCAN's split-off energies were typically 5% under the measured ones (in Carrier and Wei, arXiv:cond-mat/0403409), while its gaps are usually too narrow, and its spin splittings have had only one test against measurement (Sakano et al., arXiv:1205.3005)."}, "notes": ["The bands, and so the gap, were made self-consistent with spin–orbit coupling, with no atom moved.", "The crystal has an inversion, which with time reversal keeps every level twofold, so no band's spins are split.", "The remaining notes are on the crystal's structure and ground state.", "The gap in r²SCAN is typically 20 to 30% too narrow, by our tests."], "values": {"r²SCAN_gap_without_the_coupling_eV": 5.26, "r²SCAN_gap_with_the_coupling_eV": 5.26, "valence_top_at": "Γ", "conduction_bottom_at": "Γ", "valence_spin_splitting_meV": 0, "valence_spin_splitting_coefficient_α_eV_Å": 0, "conduction_spin_splitting_meV": 0, "conduction_spin_splitting_coefficient_α_eV_Å": 0}, "structure": {"cell": {"a": 9.431, "b": 9.468, "c": 10.926, "alpha": 108.8, "beta": 108.9, "gamma": 90.18}, "sites": [["Cd", "2i", 0.226, 0.2631, 0.4866], ["Cd", "2i", 0.2603, 0.7583, 0.0207], ["P", "2i", 0.085, 0.4373, 0.7466], ["P", "2i", 0.1039, 0.2334, 0.9107], ["P", "2i", 0.1086, 0.9141, 0.7717], ["P", "2i", 0.231, 0.5844, 0.3935], ["P", "2i", 0.2548, 0.9139, 0.5624], ["P", "2i", 0.421, 0.0905, 0.277], ["P", "2i", 0.4278, 0.2434, 0.0793], ["P", "2i", 0.4412, 0.566, 0.2378], ["O", "2i", 0.027, 0.7558, 0.0454], ["O", "2i", 0.0436, 0.1686, 0.2813], ["O", "2i", 0.0741, 0.3255, 0.6123], ["O", "2i", 0.0894, 0.5452, 0.2579], ["O", "2i", 0.0995, 0.0909, 0.7861], ["O", "2i", 0.1432, 0.3644, 0.8667], ["O", "2i", 0.1729, 0.5869, 0.8047], ["O", "2i", 0.1788, 0.8609, 0.6494], ["O", "2i", 0.1846, 0.0249, 0.5032], ["O", "2i", 0.222, 0.5162, 0.4937], ["O", "2i", 0.2238, 0.9156, 0.9017], ["O", "2i", 0.25, 0.2413, 0.0378], ["O", "2i", 0.2591, 0.7625, 0.448], ["O", "2i", 0.3057, 0.9585, 0.2108], ["O", "2i", 0.3211, 0.585, 0.1197], ["O", "2i", 0.3648, 0.5376, 0.3426], ["O", "2i", 0.4, 0.23, 0.3775], ["O", "2i", 0.4221, 0.3252, 0.6834], ["O", "2i", 0.4232, 0.9698, 0.6542], ["O", "2i", 0.4673, 0.132, 0.1601], ["O", "2i", 0.4836, 0.2095, 0.964], ["O", "2i", 0.4944, 0.4009, 0.1916]], "relaxed_in": "r²SCAN", "starting_structure": "a calculated one from the Materials Project"}, "ground_state": {"method": "r²SCAN", "program": "dft", "energy_above_hull_meV_per_atom": 0, "magnetic_order": "none"}, "notes_on_the_results": {"notes": ["Without the coupling, neither edge is a threefold level that lies clear of the other bands, so no split-off energy is given."]}, "run_times": {"this_property": ["r²SCAN+SOC single point with band energies (64 atoms, 18 k-points, with a search for the band edges over many further k-points): 78 s on 16 vCPUs (AMD EPYC)."]}}